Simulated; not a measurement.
{"formula": "Cu5S4", "space_group": "I-42m", "property": "orbital make-up of the electronic states", "method": {"name": "r²SCAN, with Löwdin's projections of the states", "program": "our DFT code", "known_error": "In our tests on 61 crystals, our DFT code and VASP agreed within 0.05 eV on a centre and 1 point on a share nine times in ten, but another choice of orbitals often changes a share by 10 to 60% of itself, and typically moves a centre by 0.1 eV, or by 0.3 for an early metal's d and 0.7 for a metal's p."}, "notes": ["Our DFT code projects the states on free atoms' orbitals, made orthogonal by Löwdin's method, and our own script averages over energy, so counts and shares are approximate.", "A shell's centre is the mean energy of the middle 80% of its filled states, over all its element's atoms, and its marks are the means around their 10% and 90% points. Its count includes its share of the bonds, so a formally empty shell has one too.", "Energies are from the Fermi level, and states are counted down to −12 eV, or −17 for S 3p. A shell may have gaps between its marks, so its centre is a mean and needn't be a level. Weight in a distant band can pull a mark far out, and the centre too.", "Densities of states are of both spins, and are converged to about 5%, except beside narrow peaks and in dips. Those at the Fermi level are averaged over about 0.1 eV, so beside a steep edge they take in its tail.", "The rest of the states lies in shells that aren't named, such as most elements' outer s, or in no orbital, as between the atoms. Most metals' empty p shells aren't projected on, so their neighbours' counts and shares take in part of that weight."], "structure": {"cell": {"a": 5.278, "c": 10.567}, "sites": [["Cu", "2a", 0, 0, 0], ["Cu", "4c", 0, 0.5, 0], ["Cu", "4e", 0, 0, 0.2481], ["S", "8i", 0.2456, 0.2456, 0.373]], "relaxed_in": "r²SCAN", "starting_structure": "a calculated one from the Alexandria database"}, "values": {"filled_shells": {"Cu 3d": {"electrons_per_atom": 9.6, "centre_eV": -2.63, "lower_mark_eV": -4.6, "upper_mark_eV": -1.1}, "S 3p": {"electrons_per_atom": 4.9, "centre_eV": -3.95, "lower_mark_eV": -6.0, "upper_mark_eV": -0.6}}, "states_at_the_fermi_level_per_eV_per_atom": 0.65, "mean_states_per_eV_per_atom_in_ranges_from_the_fermi_level": {"−1.5 to 0 eV": 0.94, "−0.3 to 0 eV": 0.74, "0 to 0.3 eV": 0.62, "0 to 1.5 eV": 0.22}, "shares_at_the_fermi_level_percent": {"S 3p": 51, "Cu 3d": 44, "the rest": 4}, "states_at_the_fermi_level_per_eV_per_atom_of_its_element": {"Cu 3d": 0.52, "S 3p": 0.75}}, "ground_state": {"method": "r²SCAN", "program": "our DFT code", "energy_above_hull_meV_per_atom": 5, "magnetic_order": "none"}, "notes_on_the_results": {"notes": ["Within 1.5 eV of the Fermi level the density of states, per eV and atom and averaged over about 0.1 eV, is highest (1.25) at −1.25 eV. Within 1.5 eV of the Fermi level it is lowest (0.000) at the upper end of that range."]}, "run_times": {"this_property": ["Our DFT code, r²SCAN single point with density of states (9 atoms, 8×8×8 k-mesh, 14×14×14 k-mesh for the density of states): 24 s on 16 vCPUs (AMD EPYC)."]}}